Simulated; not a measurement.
{"formula": "Cs3ZrF7", "space_group": "Cm", "property": "effective masses", "method": {"name": "r²SCAN without spin–orbit coupling or phonons, as the bare bands' conductivity masses, averaged over each edge's carriers at 300 K", "program": "The DFT code and BoltzTraP2 26.3.1", "known_error": "We have no test on bands as narrow as its holes', whose masses depend strongly on the functional, and whose real carriers often hop as small polarons, while in our tests the electrons' masses of 12 semiconductors were 8% off HSE06's."}, "notes": ["A carrier's mass is the harmonic mean over directions.", "The distance to the next band is the least at one k-point, among the states within 0.1 eV of the edge.", "A density-of-states mass gives the effective density of states at 300 K, and can lie under the conductivity mass where a band isn't parabolic.", "Values are capped at 50 mₑ. A heavier mass is only rough, and the interpolation's noise can make it far too light.", "Coordinates of k are in the reciprocal axes of the conventional cell.", "The remaining notes are on the crystal's structure and ground state.", "The gap of a halide in r²SCAN is typically 25 to 35% too narrow, by our tests."], "values": {"electron_mass_mₑ": 0.56, "electron_masses_by_direction_mₑ": {"at 18° from the normal to the bc plane": 0.64, "across that direction": 0.52}, "electron_density_of_states_mass_mₑ": 0.54, "effective_density_of_conduction_states_at_300_K_per_cm3": 1e+19, "conduction_bottom_at": "Γ", "distance_to_the_next_conduction_band_eV": 0.21, "hole_mass_mₑ": 38, "hole_masses_by_direction_mₑ": {"at 2° from the normal to the ab plane": 23, "along b": 30, "at 2° from a": "over 50"}, "hole_density_of_states_mass_mₑ": 21, "effective_density_of_valence_states_at_300_K_per_cm3": 2.4e+21, "valence_top_at": "zone-boundary point k = (0, 1, 0)", "distance_to_the_next_valence_band_eV": 0.39}, "structure": {"cell": {"a": 9.739, "b": 9.192, "c": 7.174, "beta": 131.11}, "sites": [["Cs", "2a", 0, 0, 0], ["Cs", "4b", 0.0069, 0.2595, 0.5428], ["Zr", "2a", 0.54, 0, 0.0859], ["F", "2a", 0.3715, 0, 0.164], ["F", "2a", 0.7038, 0, 1.0018], ["F", "2a", 0.7894, 0, 0.4603], ["F", "4b", 0.1, 0.2862, 0.2191], ["F", "4b", 0.3664, 0.1358, 0.7836]], "relaxed_in": "r²SCAN", "starting_structure": "a calculated one from the Alexandria database"}, "ground_state": {"method": "r²SCAN", "program": "dft", "energy_above_hull_meV_per_atom": 7, "magnetic_order": "none"}, "notes_on_the_results": {"notes": ["Holes, whose edge lies at the zone-boundary point k = (0, 1, 0): 22.6 mₑ at 2° from the normal to the ab plane, 30.4 along b and 1000 at 2° from a, with a harmonic mean of 38.4. Their density-of-states mass, with all bands and valleys, is 20.6 mₑ. At the edge's own wavevector, the next band lies 0.50 eV lower. Among the states within 0.1 eV of the edge, that vertical distance falls to about 0.39 eV."]}, "run_times": {"this_property": ["r²SCAN single point with band energies (11 atoms, 45 k-points, bands at 68 k-points): 26 s on 4 vCPUs (Intel Xeon).", "r²SCAN single point with band energies, 4 runs (11 atoms, 45 k-points): from 12 s (bands at 94 k-points) to 32 s (bands at 320 k-points) on 16 vCPUs (Intel Xeon), summing to 88 s.", "BoltzTraP2, band interpolation and Boltzmann transport (11 atoms, 6 bands, 306 irreducible k-points): 6 s on 4 vCPUs (AMD EPYC).", "Together these used 26 vCPU-minutes."]}}